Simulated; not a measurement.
{"formula": "Rb2Np2SnSe6", "space_group": "C2/m", "property": "magnetic ground state among collinear orders", "method": {"name": "r²SCAN+rVV10", "program": "dft", "known_error": "On compounds of Ce, Yb and the actinides in our tests, it told rightly whether a magnet has a net moment or is an antiferromagnet in 29 of 41, and gave moments to 30 of 43 that have no magnetic order."}, "notes": ["The moments are spins alone, and a site's is that within a sphere whose radius is about 0.4 of its atom's shortest bond.", "A label such as Se2 counts that element's sites, in the structure's order.", "The values with spin–orbit coupling rest on a further run, with no atom moved and the spins started along c. All the others leave it out. A small change in an actinide's spin doesn't show that the coupling matters little.", "A partly filled 5f shell has several states in r²SCAN, and a calculation can end in one that is up to 0.1 eV per atom above the lowest, with another gap and another ranking of the magnetic orders.", "The moments on neptunium are the spins alone, without the orbital moment, which opposes the spin and is usually as large or larger. The real moments on neptunium, and their order, may be quite different, or they may vanish.", "The fillings of the 5f orbitals in these states weren't compared, so some of the difference between them may not be a coupling of the spins.", "r²SCAN puts the filled 5f levels of neptunium too high and the empty ones too low, so the real gap may be much wider than r²SCAN's."], "caution": "Some of these results are doubtful; see the notes after them.", "values": {"magnetic_order": "antiferromagnetic", "kind_of_order_is_decided_in_this_method": true, "net_moment_μB_per_formula_unit": 0.0, "site_moments_μB": {"Np": [3.08, -3.08], "Se2": [0.07, -0.07, 0.0]}, "with_spin_orbit": {"sizes_of_spin_moments_μB": {"Np": 2.9}}, "without_it_on_the_same_k_points": {"sizes_of_spin_moments_μB": {"Np": 3.08}}, "list_of_orders": [{"order": "the ground state's order (spins opposed in 2/3 of the Np–Np pairs at 4.21 Å and none at 8.31 Å)", "energy_meV_per_magnetic_atom": -75}, {"order": "spins opposed in 2/3 of the Np–Np pairs at 4.21 Å and all at 8.31 Å", "energy_meV_per_magnetic_atom": -75}, {"order": "spins opposed in all of the Np–Np pairs at 4.21 Å and none at 8.31 Å", "energy_meV_per_magnetic_atom": -72}, {"order": "spins opposed in all of the Np–Np pairs at 4.21 Å and all at 8.31 Å", "energy_meV_per_magnetic_atom": -72}, {"order": "parallel spins", "energy_meV_per_magnetic_atom": 0}]}, "structure": {"cell": {"a": 7.322, "b": 12.73, "c": 8.253, "beta": 106.09}, "sites": [["Rb", "4g", 0, 0.1591, 0], ["Np", "4h", 0, 0.3339, 0.5], ["Sn", "2c", 0, 0, 0.5], ["Se", "4i", 0.2906, 0, 0.3045], ["Se", "8j", 0.2351, 0.1755, 0.6937]], "relaxed_in": "r²SCAN+rVV10", "starting_structure": "a calculated one from the Alexandria database"}, "ground_state": {"method": "r²SCAN+rVV10", "program": "dft", "energy_above_hull_meV_per_atom": 31}, "notes_on_the_results": {"notes": ["By their coarse meshes of k-points, the list's energies can be several meV off.", "Spins are opposed in 2/3 of the Np–Np pairs at 4.24 Å. The spins form (110) layers 2.0 to 4.1 Å apart, two up and two down.", "This is the lowest state found from 12 collinear starts. The list's distances and energies, per Np, are from rougher runs with fewer k-points, on the structure relaxed from parallel spins. With the two compared states relaxed and with the full k-points, this state lies 86 meV per Np below parallel spins. The list leaves out further states, from −0.1 up. In the list, the state at 0 is a metal.", "The ground state's band edges weren't searched for again with spin–orbit coupling, so its gap with that may be too wide."]}}